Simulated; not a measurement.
{"series": "HfO2 with n Ce on cation sites, in a cell of 32 formula units, as a (001) film at -2% strain", "what_changes": "the number n", "about": "These values are gathered from the members' own records, and the series may have further members that aren't given here. A pair of members is compared in the methods that have both. The methods disagree on it if two put it in opposite orders, each by more than any stated margin, and it's otherwise too close to tell if one is within that margin. Signs are counted likewise. A percentage is null where the mean size is within the margin. Agreement between methods doesn't show that they're right.", "quantities": [{"quantity": "the monoclinic (P2₁/c) phase's energy over that of the polar phase in the film's named orientation, in meV per formula unit", "methods_and_checks": ["DFT, from structures that the learned potential PET-MAD proposed. Each semilocal functional has its own relaxations, and any other method is a single point on those of r²SCAN+rVV10. A film is a bulk cell, strained from its own composition's stress-free polar phase. This phase takes its lowest orientation on that plane in r²SCAN+rVV10, while the polar one that it's set against isn't turned. The other methods mostly keep that orientation, which needn't be their lowest. The nearest checks against measurements follow, for r²SCAN+rVV10. The tetragonal phase's energy over the monoclinic's at 0 K, against the heats of that change in hot HfO2 and ZrO2: 28% too high on 2 values (mark 30%); the change is 98% off. This missed our marks. Whether the dopants with which one lab found a high remanent polarisation (Y, La, Sr, Ba, Nd, Sm and Er) favour polar over monoclinic HfO2, at 6.25%, more than those with a low one (Al, Ga, In, Mg, Co and Ni): 42 of 42 pairs go the right way. This met our marks. The order within either group wasn't tested. Which way HfO2's phases move with more Y, Sr, Ba, Mg or Ce, against experiment: 5 of 6 go the right way. This met our marks. The wrong one is Mg's."], "members": [{"member": "n = 0 (Hf32O64)", "r²SCAN+rVV10": -36.4, "r²SCAN": -52.6, "PBEsol": -51.6, "LDA": -40.5, "HSE06": -56.7, "RPA@r²SCAN": -33.0}, {"member": "n = 2 (Hf30Ce2O64)", "r²SCAN+rVV10": -17.7, "r²SCAN": -34.5, "PBEsol": -33.7, "LDA": -20.6, "HSE06": -41.1}, {"member": "n = 4 (Hf28Ce4O64)", "note": "Its own record lists a doubt. The cell that is listed as the monoclinic phase is strongly distorted, and lies 38% of the way to the tetragonal phase.", "r²SCAN": -19.8, "PBEsol": -16.1, "HSE06": -34.0}]}, {"quantity": "the tetragonal (P4₂/nmc) phase's energy over that of the polar phase in the film's named orientation, in meV per formula unit", "methods_and_checks": ["DFT, from structures that the learned potential PET-MAD proposed. Each semilocal functional has its own relaxations, and any other method is a single point on those of r²SCAN+rVV10. A film is a bulk cell, strained from its own composition's stress-free polar phase. This phase takes its lowest orientation on that plane in r²SCAN+rVV10, while the polar one that it's set against isn't turned. The other methods mostly keep that orientation, which needn't be their lowest. The nearest checks against measurements follow, for r²SCAN+rVV10. The tetragonal phase's energy over the monoclinic's at 0 K, against the heats of that change in hot HfO2 and ZrO2: 28% too high on 2 values (mark 30%); the change is 98% off. This missed our marks. Whether the dopants with which one lab found a high remanent polarisation (Y, La, Sr, Ba, Nd, Sm and Er) favour polar over monoclinic HfO2, at 6.25%, more than those with a low one (Al, Ga, In, Mg, Co and Ni): 42 of 42 pairs go the right way. This met our marks. The order within either group wasn't tested. Which way HfO2's phases move with more Y, Sr, Ba, Mg or Ce, against experiment: 5 of 6 go the right way. This met our marks. The wrong one is Mg's."], "members": [{"member": "n = 0 (Hf32O64)", "r²SCAN+rVV10": 74.9, "r²SCAN": 77.1, "PBEsol": 68.4, "LDA": 60.4, "HSE06": 61.9, "RPA@r²SCAN": 68.8}, {"member": "n = 2 (Hf30Ce2O64)", "r²SCAN+rVV10": 57.8, "r²SCAN": 61.1, "PBEsol": 50.2, "LDA": 39.3, "HSE06": 47.3}, {"member": "n = 4 (Hf28Ce4O64)", "note": "Its own record lists a doubt. The cell that is listed as tetragonal is so only on average. It has distorted with the cell's own period, and only 36% of the Hf and Zr that could have eight bonds keep them. An undistorted tetragonal phase would lie higher.", "r²SCAN+rVV10": 40.0, "r²SCAN": 37.1, "PBEsol": 32.4, "LDA": 26.7, "HSE06": 30.4}], "agreement": {"margin": 2.0, "all methods": {"on_each_member's_sign": {"agree": 3, "disagree": 0}, "on_each_pair's_order": {"agree": 3, "disagree": 0}}, "r²SCAN against r²SCAN+rVV10": {"on_each_member's_sign": {"agree": 3, "disagree": 0}, "on_each_pair's_order": {"agree": 3, "disagree": 0}, "mean_difference": 0.867, "mean_absolute_difference_as_percent_of_the_mean_size": 4.9, "mean_absolute_difference_in_changes_between_members_as_percent_of_their_mean_size": 17.8}, "PBEsol against r²SCAN+rVV10": {"on_each_member's_sign": {"agree": 3, "disagree": 0}, "on_each_pair's_order": {"agree": 3, "disagree": 0}, "mean_difference": -7.23, "mean_absolute_difference_as_percent_of_the_mean_size": 12.6}, "LDA against r²SCAN+rVV10": {"on_each_member's_sign": {"agree": 3, "disagree": 0}, "on_each_pair's_order": {"agree": 3, "disagree": 0}, "mean_difference": -15.4, "mean_absolute_difference_as_percent_of_the_mean_size": 26.8, "mean_absolute_difference_in_changes_between_members_as_percent_of_their_mean_size": 14.9}, "HSE06 against r²SCAN+rVV10": {"on_each_member's_sign": {"agree": 3, "disagree": 0}, "on_each_pair's_order": {"agree": 3, "disagree": 0}, "mean_difference": -11.0, "mean_absolute_difference_as_percent_of_the_mean_size": 19.2, "mean_absolute_difference_in_changes_between_members_as_percent_of_their_mean_size": 9.7}}}, {"quantity": "the best-oriented polar phase's energy over that of the polar phase in the film's named orientation, in meV per formula unit", "methods_and_checks": ["DFT, from structures that the learned potential PET-MAD proposed. Each semilocal functional has its own relaxations, and any other method is a single point on those of r²SCAN+rVV10. A film is a bulk cell, strained from its own composition's stress-free polar phase. This phase takes its lowest orientation on that plane in r²SCAN+rVV10, while the polar one that it's set against isn't turned. The other methods mostly keep that orientation, which needn't be their lowest. The nearest checks against measurements follow, for r²SCAN+rVV10. The tetragonal phase's energy over the monoclinic's at 0 K, against the heats of that change in hot HfO2 and ZrO2: 28% too high on 2 values (mark 30%); the change is 98% off. This missed our marks. Whether the dopants with which one lab found a high remanent polarisation (Y, La, Sr, Ba, Nd, Sm and Er) favour polar over monoclinic HfO2, at 6.25%, more than those with a low one (Al, Ga, In, Mg, Co and Ni): 42 of 42 pairs go the right way. This met our marks. The order within either group wasn't tested. Which way HfO2's phases move with more Y, Sr, Ba, Mg or Ce, against experiment: 5 of 6 go the right way. This met our marks. The wrong one is Mg's."], "members": [{"member": "n = 0 (Hf32O64)", "r²SCAN+rVV10": -24.0, "r²SCAN": -22.9, "PBEsol": -22.9, "LDA": -24.3, "HSE06": -34.7, "RPA@r²SCAN": -24.8}, {"member": "n = 2 (Hf30Ce2O64)", "r²SCAN+rVV10": -24.4, "r²SCAN": -23.1, "PBEsol": -23.4, "LDA": -24.7, "HSE06": -33.1}, {"member": "n = 4 (Hf28Ce4O64)", "r²SCAN+rVV10": -24.6, "r²SCAN": -23.6, "PBEsol": -23.7, "LDA": -24.9, "HSE06": -31.6}], "agreement": {"margin": 2.0, "all methods": {"on_each_member's_sign": {"agree": 3, "disagree": 0}, "on_each_pair's_order": {"agree": 0, "disagree": 0, "too_close_to_tell": 3}}, "r²SCAN against r²SCAN+rVV10": {"on_each_member's_sign": {"agree": 3, "disagree": 0}, "on_each_pair's_order": {"agree": 0, "disagree": 0, "too_close_to_tell": 3}, "mean_difference": 1.13, "mean_absolute_difference_as_percent_of_the_mean_size": 4.7, "mean_absolute_difference_in_changes_between_members_as_percent_of_their_mean_size": null}, "PBEsol against r²SCAN+rVV10": {"on_each_member's_sign": {"agree": 3, "disagree": 0}, "on_each_pair's_order": {"agree": 0, "disagree": 0, "too_close_to_tell": 3}, "mean_difference": 1.0, "mean_absolute_difference_as_percent_of_the_mean_size": 4.1, "mean_absolute_difference_in_changes_between_members_as_percent_of_their_mean_size": null}, "LDA against r²SCAN+rVV10": {"on_each_member's_sign": {"agree": 3, "disagree": 0}, "on_each_pair's_order": {"agree": 0, "disagree": 0, "too_close_to_tell": 3}, "mean_difference": -0.3, "mean_absolute_difference_as_percent_of_the_mean_size": 1.2, "mean_absolute_difference_in_changes_between_members_as_percent_of_their_mean_size": null}, "HSE06 against r²SCAN+rVV10": {"on_each_member's_sign": {"agree": 3, "disagree": 0}, "on_each_pair's_order": {"agree": 0, "disagree": 0, "too_close_to_tell": 3}, "mean_difference": -8.8, "mean_absolute_difference_as_percent_of_the_mean_size": 36.2, "mean_absolute_difference_in_changes_between_members_as_percent_of_their_mean_size": null}}}, {"quantity": "the polar phase's gap, in eV", "methods_and_checks": ["DFT, from structures that the learned potential PET-MAD proposed. Each semilocal functional has its own relaxations, and any other method is a single point on those of r²SCAN+rVV10. A film is a bulk cell, strained from its own composition's stress-free polar phase. The gap counts a defect's level. The nearest checks against measurements follow. The HSE06 gap, against a film of Hf0.5Zr0.5O2: 6% too high on 1 value (mark 10%). This met our marks."], "members": [{"member": "n = 0 (Hf32O64)", "r²SCAN+rVV10": 4.96, "r²SCAN": 4.97, "PBEsol": 4.35, "LDA": 4.32, "HSE06": 6.13, "G₀W₀@r²SCAN": 6.52}, {"member": "n = 2 (Hf30Ce2O64)", "r²SCAN+rVV10": 2.48, "r²SCAN": 2.44, "PBEsol": 2.18, "LDA": 2.23, "HSE06": 4.15}, {"member": "n = 4 (Hf28Ce4O64)", "r²SCAN+rVV10": 2.4, "r²SCAN": 2.36, "PBEsol": 2.11, "LDA": 2.16, "HSE06": 4.02}], "agreement": {"margin": 0.03, "all methods": {"on_each_member's_sign": {"agree": 3, "disagree": 0}, "on_each_pair's_order": {"agree": 3, "disagree": 0}}, "r²SCAN against r²SCAN+rVV10": {"on_each_member's_sign": {"agree": 3, "disagree": 0}, "on_each_pair's_order": {"agree": 3, "disagree": 0}, "mean_difference": -0.0233, "mean_absolute_difference_as_percent_of_the_mean_size": 0.9, "mean_absolute_difference_in_changes_between_members_as_percent_of_their_mean_size": 2.0}, "PBEsol against r²SCAN+rVV10": {"on_each_member's_sign": {"agree": 3, "disagree": 0}, "on_each_pair's_order": {"agree": 3, "disagree": 0}, "mean_difference": -0.4, "mean_absolute_difference_as_percent_of_the_mean_size": 12.2, "mean_absolute_difference_in_changes_between_members_as_percent_of_their_mean_size": 12.5}, "LDA against r²SCAN+rVV10": {"on_each_member's_sign": {"agree": 3, "disagree": 0}, "on_each_pair's_order": {"agree": 3, "disagree": 0}, "mean_difference": -0.377, "mean_absolute_difference_as_percent_of_the_mean_size": 11.5, "mean_absolute_difference_in_changes_between_members_as_percent_of_their_mean_size": 15.6}, "HSE06 against r²SCAN+rVV10": {"on_each_member's_sign": {"agree": 3, "disagree": 0}, "on_each_pair's_order": {"agree": 3, "disagree": 0}, "mean_difference": 1.49, "mean_absolute_difference_as_percent_of_the_mean_size": 45.3, "mean_absolute_difference_in_changes_between_members_as_percent_of_their_mean_size": 19.5}}}, {"quantity": "the barrier to uniform reversal by the tetragonal structure, in meV per formula unit", "methods_and_checks": ["DFT, from structures that the learned potential PET-MAD proposed. Each semilocal functional has its own relaxations, and any other method is a single point on those of r²SCAN+rVV10. A film is a bulk cell, strained from its own composition's stress-free polar phase. A barrier is its top over the starting state, so it leaves out the larger climb from any lower structure on the way. Barriers have no measured values. The nearest checks against measurements follow, for r²SCAN+rVV10. The steepest slope of a uniform reversal's energy against its polarisation, on the route where it's least, against the coercive fields along c of (111) HfO2 films with Ce, Y or Zr: 7.7 times as large on 5 values (mark 50%). This missed our marks. Films switch by nuclei and moving walls."], "members": [{"member": "n = 0 (Hf32O64)", "r²SCAN+rVV10": 90.6, "r²SCAN": 90.0, "PBEsol": 83.0, "LDA": 80.6, "HSE06": 81.9, "RPA@r²SCAN": 85.4}, {"member": "n = 2 (Hf30Ce2O64)", "r²SCAN+rVV10": 75.3, "r²SCAN": 75.8, "PBEsol": 66.5, "LDA": 62.0, "HSE06": 67.1}, {"member": "n = 4 (Hf28Ce4O64)", "r²SCAN+rVV10": 61.3, "r²SCAN": 62.7, "PBEsol": 52.1, "LDA": 46.4, "HSE06": 53.8}], "agreement": {"margin": 2.0, "all methods": {"on_each_member's_sign": {"agree": 3, "disagree": 0}, "on_each_pair's_order": {"agree": 3, "disagree": 0}}, "r²SCAN against r²SCAN+rVV10": {"on_each_member's_sign": {"agree": 3, "disagree": 0}, "on_each_pair's_order": {"agree": 3, "disagree": 0}, "mean_difference": 0.433, "mean_absolute_difference_as_percent_of_the_mean_size": 1.1, "mean_absolute_difference_in_changes_between_members_as_percent_of_their_mean_size": 6.8}, "PBEsol against r²SCAN+rVV10": {"on_each_member's_sign": {"agree": 3, "disagree": 0}, "on_each_pair's_order": {"agree": 3, "disagree": 0}, "mean_difference": -8.53, "mean_absolute_difference_as_percent_of_the_mean_size": 11.3, "mean_absolute_difference_in_changes_between_members_as_percent_of_their_mean_size": 5.5}, "LDA against r²SCAN+rVV10": {"on_each_member's_sign": {"agree": 3, "disagree": 0}, "on_each_pair's_order": {"agree": 3, "disagree": 0}, "mean_difference": -12.7, "mean_absolute_difference_as_percent_of_the_mean_size": 16.8, "mean_absolute_difference_in_changes_between_members_as_percent_of_their_mean_size": 16.7}, "HSE06 against r²SCAN+rVV10": {"on_each_member's_sign": {"agree": 3, "disagree": 0}, "on_each_pair's_order": {"agree": 3, "disagree": 0}, "mean_difference": -8.13, "mean_absolute_difference_as_percent_of_the_mean_size": 10.7, "mean_absolute_difference_in_changes_between_members_as_percent_of_their_mean_size": 4.1}}}, {"quantity": "the barrier to uniform reversal across the cation planes, in meV per formula unit", "methods_and_checks": ["DFT, from structures that the learned potential PET-MAD proposed. Each semilocal functional has its own relaxations, and any other method is a single point on those of r²SCAN+rVV10. A film is a bulk cell, strained from its own composition's stress-free polar phase. A barrier is its top over the starting state, so it leaves out the larger climb from any lower structure on the way. Barriers have no measured values. The nearest checks against measurements follow, for r²SCAN+rVV10. The steepest slope of a uniform reversal's energy against its polarisation, on the route where it's least, against the coercive fields along c of (111) HfO2 films with Ce, Y or Zr: 7.7 times as large on 5 values (mark 50%). This missed our marks. Films switch by nuclei and moving walls."], "members": [{"member": "n = 0 (Hf32O64)", "note": "Its own record lists a doubt. In LDA the band across the cation planes settled on another way than in r²SCAN+rVV10, so its top (142.1 meV per formula unit) isn't counted as this route's barrier.", "r²SCAN+rVV10": 164.6, "r²SCAN": 173.9, "PBEsol": 168.0, "HSE06": 188.9, "RPA@r²SCAN": 181.8}, {"member": "n = 2 (Hf30Ce2O64)", "r²SCAN+rVV10": 140.1, "r²SCAN": 151.8, "PBEsol": 140.0, "LDA": 138.7, "HSE06": 160.4}, {"member": "n = 4 (Hf28Ce4O64)", "note": "Its own record lists a doubt. In PBEsol the band across the cation planes settled on another way than in r²SCAN+rVV10, so its top (147.4 meV per formula unit) isn't counted as this route's barrier. In LDA the band across the cation planes settled on another way than in r²SCAN+rVV10, so its top (148.0 meV per formula unit) isn't counted as this route's barrier.", "r²SCAN+rVV10": 147.0, "r²SCAN": 158.1, "HSE06": 167.6}], "agreement": {"margin": 2.0, "all methods": {"on_each_member's_sign": {"agree": 3, "disagree": 0}, "on_each_pair's_order": {"agree": 3, "disagree": 0}}, "r²SCAN against r²SCAN+rVV10": {"on_each_member's_sign": {"agree": 3, "disagree": 0}, "on_each_pair's_order": {"agree": 3, "disagree": 0}, "mean_difference": 10.7, "mean_absolute_difference_as_percent_of_the_mean_size": 7.1, "mean_absolute_difference_in_changes_between_members_as_percent_of_their_mean_size": 9.8}, "HSE06 against r²SCAN+rVV10": {"on_each_member's_sign": {"agree": 3, "disagree": 0}, "on_each_pair's_order": {"agree": 3, "disagree": 0}, "mean_difference": 21.7, "mean_absolute_difference_as_percent_of_the_mean_size": 14.4, "mean_absolute_difference_in_changes_between_members_as_percent_of_their_mean_size": 16.3}, "PBEsol against r²SCAN+rVV10": {"on_each_member's_sign": {"agree": 2, "disagree": 0}, "on_each_pair's_order": {"agree": 1, "disagree": 0}, "mean_difference": 1.65, "mean_absolute_difference_as_percent_of_the_mean_size": 1.1, "mean_absolute_difference_in_changes_between_members_as_percent_of_their_mean_size": 14.3}}}, {"quantity": "the barrier on the lowest free path found, in meV per formula unit", "methods_and_checks": ["DFT, from structures that the learned potential PET-MAD proposed. Each semilocal functional has its own relaxations, and any other method is a single point on those of r²SCAN+rVV10. A film is a bulk cell, strained from its own composition's stress-free polar phase. A barrier is its top over the starting state, so it leaves out the larger climb from any lower structure on the way. On a free path the rows of atoms needn't reverse in step, so its barrier depends on the cell's size. The main method is r²SCAN+rVV10. The other methods have only the saddle that is highest in the main one. Barriers have no measured values. The nearest checks against measurements follow, for r²SCAN+rVV10. The steepest slope of a uniform reversal's energy against its polarisation, on the route where it's least, against the coercive fields along c of (111) HfO2 films with Ce, Y or Zr: 7.7 times as large on 5 values (mark 50%). This missed our marks. Films switch by nuclei and moving walls."], "members": [{"member": "n = 0 (Hf32O64)", "r²SCAN+rVV10": 33.2, "r²SCAN": 34.0, "PBEsol": 32.2, "LDA": 34.0, "HSE06": 36.1}, {"member": "n = 2 (Hf30Ce2O64)", "note": "Its own record lists a doubt. In PET-MAD the free path passes through a structure 38 meV per formula unit below both polar states. The barrier that is given counts from the start, and the climb out of that structure is larger.", "r²SCAN+rVV10": 36.5, "r²SCAN": 36.3, "PBEsol": 34.0, "LDA": 37.6, "HSE06": 38.4}, {"member": "n = 4 (Hf28Ce4O64)", "r²SCAN+rVV10": 43.5, "r²SCAN": 43.0, "PBEsol": 40.8, "LDA": 45.3, "HSE06": 45.1}], "agreement": {"margin": 2.0, "all methods": {"on_each_member's_sign": {"agree": 3, "disagree": 0}, "on_each_pair's_order": {"agree": 2, "disagree": 0, "too_close_to_tell": 1}}, "r²SCAN against r²SCAN+rVV10": {"on_each_member's_sign": {"agree": 3, "disagree": 0}, "on_each_pair's_order": {"agree": 3, "disagree": 0}, "mean_difference": 0.0333, "mean_absolute_difference_as_percent_of_the_mean_size": 1.3, "mean_absolute_difference_in_changes_between_members_as_percent_of_their_mean_size": 12.6}, "PBEsol against r²SCAN+rVV10": {"on_each_member's_sign": {"agree": 3, "disagree": 0}, "on_each_pair's_order": {"agree": 2, "disagree": 0, "too_close_to_tell": 1}, "mean_difference": -2.07, "mean_absolute_difference_as_percent_of_the_mean_size": 5.5, "mean_absolute_difference_in_changes_between_members_as_percent_of_their_mean_size": 16.5}, "LDA against r²SCAN+rVV10": {"on_each_member's_sign": {"agree": 3, "disagree": 0}, "on_each_pair's_order": {"agree": 3, "disagree": 0}, "mean_difference": 1.23, "mean_absolute_difference_as_percent_of_the_mean_size": 3.3, "mean_absolute_difference_in_changes_between_members_as_percent_of_their_mean_size": 9.7}, "HSE06 against r²SCAN+rVV10": {"on_each_member's_sign": {"agree": 3, "disagree": 0}, "on_each_pair's_order": {"agree": 3, "disagree": 0}, "mean_difference": 2.13, "mean_absolute_difference_as_percent_of_the_mean_size": 5.7, "mean_absolute_difference_in_changes_between_members_as_percent_of_their_mean_size": 12.6}}}, {"quantity": "the polarisation that reverses by the tetragonal structure, in μC/cm²", "methods_and_checks": ["DFT, from structures that the learned potential PET-MAD proposed. Each semilocal functional has its own relaxations, and any other method is a single point on those of r²SCAN+rVV10. A film is a bulk cell, strained from its own composition's stress-free polar phase. The nearest checks against measurements follow, for r²SCAN+rVV10. The polarisation by the tetragonal route, against spontaneous ones inferred from Y-doped HfO2 films: 12% off on 3 values (mark 20%). This met our marks. That polarisation, against √3 times the remanent one of (111) HfO2 films with Ce, Y or Zr: 2.1 times as large on 5 values (mark 20%); the changes are 46% off; 2 of 2 go the right way. This missed our marks. A remanent value counts only the part of a film that is polar and switches."], "members": [{"member": "n = 0 (Hf32O64)", "r²SCAN+rVV10": 60.4, "r²SCAN": 58.7, "PBEsol": 60.4, "LDA": 62.2}, {"member": "n = 2 (Hf30Ce2O64)", "r²SCAN+rVV10": 57.4, "r²SCAN": 55.8, "PBEsol": 57.4, "LDA": 58.8}, {"member": "n = 4 (Hf28Ce4O64)", "r²SCAN+rVV10": 54.0, "r²SCAN": 52.6, "PBEsol": 53.7, "LDA": 54.9}], "agreement": {"margin": 0.3, "all methods": {"on_each_member's_sign": {"agree": 3, "disagree": 0}, "on_each_pair's_order": {"agree": 3, "disagree": 0}}, "r²SCAN against r²SCAN+rVV10": {"on_each_member's_sign": {"agree": 3, "disagree": 0}, "on_each_pair's_order": {"agree": 3, "disagree": 0}, "mean_difference": -1.57, "mean_absolute_difference_as_percent_of_the_mean_size": 2.7, "mean_absolute_difference_in_changes_between_members_as_percent_of_their_mean_size": 4.7}, "PBEsol against r²SCAN+rVV10": {"on_each_member's_sign": {"agree": 3, "disagree": 0}, "on_each_pair's_order": {"agree": 3, "disagree": 0}, "mean_difference": -0.1, "mean_absolute_difference_as_percent_of_the_mean_size": 0.2, "mean_absolute_difference_in_changes_between_members_as_percent_of_their_mean_size": 4.7}, "LDA against r²SCAN+rVV10": {"on_each_member's_sign": {"agree": 3, "disagree": 0}, "on_each_pair's_order": {"agree": 3, "disagree": 0}, "mean_difference": 1.37, "mean_absolute_difference_as_percent_of_the_mean_size": 2.4, "mean_absolute_difference_in_changes_between_members_as_percent_of_their_mean_size": 14.1}}}, {"quantity": "the polarisation that reverses across the cation planes, in μC/cm²", "methods_and_checks": ["DFT, from structures that the learned potential PET-MAD proposed. Each semilocal functional has its own relaxations, and any other method is a single point on those of r²SCAN+rVV10. A film is a bulk cell, strained from its own composition's stress-free polar phase. The nearest checks against measurements follow, for r²SCAN+rVV10. The polarisation by the tetragonal route, against spontaneous ones inferred from Y-doped HfO2 films: 12% off on 3 values (mark 20%). This met our marks. That polarisation, against √3 times the remanent one of (111) HfO2 films with Ce, Y or Zr: 2.1 times as large on 5 values (mark 20%); the changes are 46% off; 2 of 2 go the right way. This missed our marks. A remanent value counts only the part of a film that is polar and switches."], "members": [{"member": "n = 0 (Hf32O64)", "r²SCAN+rVV10": 66.7, "r²SCAN": 67.8, "PBEsol": 66.7, "LDA": 67.1}, {"member": "n = 2 (Hf30Ce2O64)", "r²SCAN+rVV10": 68.5, "r²SCAN": 69.4, "PBEsol": 68.7, "LDA": 69.4}, {"member": "n = 4 (Hf28Ce4O64)", "r²SCAN+rVV10": 71.1, "r²SCAN": 71.8, "PBEsol": 71.5, "LDA": 72.5}], "agreement": {"margin": 0.3, "all methods": {"on_each_member's_sign": {"agree": 3, "disagree": 0}, "on_each_pair's_order": {"agree": 3, "disagree": 0}}, "r²SCAN against r²SCAN+rVV10": {"on_each_member's_sign": {"agree": 3, "disagree": 0}, "on_each_pair's_order": {"agree": 3, "disagree": 0}, "mean_difference": 0.9, "mean_absolute_difference_as_percent_of_the_mean_size": 1.3, "mean_absolute_difference_in_changes_between_members_as_percent_of_their_mean_size": 9.1}, "PBEsol against r²SCAN+rVV10": {"on_each_member's_sign": {"agree": 3, "disagree": 0}, "on_each_pair's_order": {"agree": 3, "disagree": 0}, "mean_difference": 0.2, "mean_absolute_difference_as_percent_of_the_mean_size": 0.3, "mean_absolute_difference_in_changes_between_members_as_percent_of_their_mean_size": 9.1}, "LDA against r²SCAN+rVV10": {"on_each_member's_sign": {"agree": 3, "disagree": 0}, "on_each_pair's_order": {"agree": 3, "disagree": 0}, "mean_difference": 0.9, "mean_absolute_difference_as_percent_of_the_mean_size": 1.3, "mean_absolute_difference_in_changes_between_members_as_percent_of_their_mean_size": 22.7}}}]}